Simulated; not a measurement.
{"formula": "SrCu2(BO3)2", "space_group": "I4/mcm", "property": "electric field gradients and quadrupole couplings", "method": {"name": "r²SCAN", "program": "dft", "known_error": "In our tests on 74 crystals, none a known magnet or with a U, 83 quadrupole couplings lay typically 10% from the measured ones, but small ones can be far off, and in four salts with nearly degenerate d orbitals Fe's Mössbauer splittings were mostly 1.6 to 3 times too large."}, "notes": ["The gradients are for atoms at rest. Vzz is the tensor's principal value of largest size. A coupling is the size of eQVzz/h, for the isotope's tabulated quadrupole moment Q (Stone, IAEA, INDC(NDS)-0833, 2021). A site's number counts its element's sites in the structure's order.", "The gradients are those of the magnetic state, whose order, uneven filling of the orbitals or slight distortion can give a site a gradient or an asymmetry that the structure's symmetry forbids. Where it makes a site's atoms differ, the largest is given. An NQR line leaves out the hyperfine field of that order, which would split it.", "The remaining notes are on the crystal's structure and ground state.", "A non-collinear magnetic order, of which none was calculated, may be lower.", "r²SCAN can choose the wrong magnetic order, or give one to a crystal that really has none."], "caution": "Some of these results are doubtful; see the notes after them.", "values": {"sites": {"Sr": {"Vzz_1e21_V_per_m2": 0.125, "asymmetry": 0.27, "isotope": "87Sr", "quadrupole_coupling_size_MHz": 0.921, "highest_NQR_line_MHz": 0.153}, "Cu": {"Vzz_1e21_V_per_m2": -5.19, "asymmetry": 0.3, "Vzz_axis": "along c", "isotope": "63Cu", "quadrupole_coupling_size_MHz": 27.6, "highest_NQR_line_MHz": 14.0}, "B": {"Vzz_1e21_V_per_m2": 2.58, "asymmetry": 0.02, "isotope": "11B", "quadrupole_coupling_size_MHz": 2.54, "highest_NQR_line_MHz": 1.27}, "O1": {"Vzz_1e21_V_per_m2": 4.38, "asymmetry": 0.93, "isotope": "17O", "quadrupole_coupling_size_MHz": 2.71, "highest_NQR_line_MHz": 0.726}, "O2": {"Vzz_1e21_V_per_m2": -3.09, "asymmetry": 0.89, "isotope": "17O", "quadrupole_coupling_size_MHz": 1.91, "highest_NQR_line_MHz": 0.515}}}, "structure": {"cell": {"a": 9.018, "c": 6.652}, "sites": [["Sr", "4a", 0, 0, 0.25], ["Cu", "8h", 0.1146, 0.6146, 0], ["B", "8h", 0.2959, 0.7959, 0], ["O", "8h", 0.4026, 0.9026, 0], ["O", "16k", 0.1461, 0.8276, 0]], "relaxed_in": "r²SCAN", "starting_structure": "a measured one from the Crystallography Open Database"}, "ground_state": {"method": "r²SCAN", "program": "dft", "energy_above_hull_meV_per_atom": 35, "magnetic_order": "antiferromagnetic"}, "notes_on_the_results": {"notes": ["By Löwdin's projections, Cu's d orbitals hold 9.31 electrons, and dxy + dx²−y² − (dxz + dyz)/2 − dz² is −0.56, with z along the axis of Vzz. These counts move charge from anions to cations, so they compare only between sites with like neighbours, and to about 0.03 electron. A positive imbalance makes Vzz more positive, but uneven p orbitals, which aren't counted, often outweigh it.", "Where the asymmetry is near 1, Vzz's sign and axis say little.", "The remaining notes are on the crystal's structure and ground state.", "Without a U, the gap in r²SCAN of a compound with moments on an open d shell can be several times too narrow."]}, "run_times": {"this_property": ["r²SCAN single point with electric field gradients (22 atoms, 144 k-points, spin-polarised): 41 s on 16 vCPUs (AMD EPYC).", "r²SCAN single point (22 atoms, 144 k-points, spin-polarised): 47 s on 16 vCPUs (AMD EPYC).", "Together these used 23 vCPU-minutes."]}}